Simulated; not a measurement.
{"formula": "C9H6N2O", "space_group": "P-1", "property": "spin–orbit splittings at the band edges", "method": {"name": "r²SCAN with spin–orbit coupling", "program": "dft", "known_error": "In our tests on 11 semiconductors with no atom heavier than tellurium, r²SCAN's split-off energies were typically 5% under the measured ones (in Carrier and Wei, arXiv:cond-mat/0403409), while its gaps are usually too narrow, and its spin splittings have had only one test against measurement (Sakano et al., arXiv:1205.3005)."}, "notes": ["The bands, and so the gap, were made self-consistent with spin–orbit coupling, with no atom moved.", "The crystal has an inversion, which with time reversal keeps every level twofold, so no band's spins are split.", "Coordinates of k are in the reciprocal axes of the conventional cell.", "The remaining notes are on the crystal's structure and ground state.", "In a crystal of molecules, the gap in r²SCAN+rVV10 was typically 35 to 45% narrower than by G₀W₀ in our tests."], "structure": {"cell": {"a": 7.192, "b": 7.585, "c": 15.279, "alpha": 86.2, "beta": 86.23, "gamma": 66.61}, "sites": [["C", "2i", 0.0398, 0.1724, 0.2281], ["C", "2i", 0.1656, 0.792, 0.7965], ["C", "2i", 0.1554, 0.3287, 0.6824], ["C", "2i", 0.1725, 0.2949, 0.1022], ["C", "2i", 0.1846, 0.808, 0.5517], ["C", "2i", 0.1918, 0.1435, 0.0509], ["C", "2i", 0.2024, 0.5998, 0.1182], ["C", "2i", 0.2262, 0.4446, 0.0658], ["C", "2i", 0.2261, 0.4737, 0.548], ["C", "2i", 0.2326, 0.6405, 0.5042], ["C", "2i", 0.2695, 0.1397, 0.9648], ["C", "2i", 0.2763, 0.3077, 0.5021], ["C", "2i", 0.2878, 0.6394, 0.4146], ["C", "2i", 0.3019, 0.4392, 0.979], ["C", "2i", 0.3252, 0.2859, 0.9288], ["C", "2i", 0.3313, 0.3095, 0.4131], ["C", "2i", 0.3377, 0.4737, 0.369], ["C", "2i", 0.3568, 0.186, 0.702], ["H", "2i", 0.0379, 0.1882, 0.2984], ["H", "2i", 0.071, 0.3826, 0.7436], ["H", "2i", 0.0742, 0.2614, 0.6479], ["H", "2i", 0.1429, 0.0263, 0.2131], ["H", "2i", 0.1519, 0.0266, 0.0775], ["H", "2i", 0.2712, 0.178, 0.5342], ["H", "2i", 0.2887, 0.019, 0.9256], ["H", "2i", 0.2901, 0.7696, 0.3818], ["H", "2i", 0.342, 0.5556, 0.952], ["H", "2i", 0.3711, 0.1797, 0.3774], ["H", "2i", 0.3901, 0.279, 0.8625], ["H", "2i", 0.3811, 0.4719, 0.2997], ["O", "2i", 0.1049, 0.3138, 0.1875], ["O", "2i", 0.1673, 0.4916, 0.6344], ["N", "2i", 0.1461, 0.9446, 0.5909], ["N", "2i", 0.1806, 0.7272, 0.1613], ["N", "2i", 0.3283, 0.7589, 0.8167], ["N", "2i", 0.4825, 0.9228, 0.282]], "relaxed_in": "r²SCAN+rVV10", "starting_structure": "a measured one from the Crystallography Open Database"}, "values": {"r²SCAN_gap_without_the_coupling_eV": 3.47, "r²SCAN_gap_with_the_coupling_eV": 3.47, "valence_top_at": "zone-boundary point k = (0.5, 0.5, 0.5)", "conduction_bottom_at": "near k = (0, 0, 0.17)", "valence_spin_splitting_meV": 0, "valence_spin_splitting_coefficient_α_eV_Å": 0, "conduction_spin_splitting_meV": 0, "conduction_spin_splitting_coefficient_α_eV_Å": 0}, "ground_state": {"method": "r²SCAN+rVV10", "program": "dft", "energy_above_hull_meV_per_atom": 340, "magnetic_order": "none"}, "notes_on_the_results": {"notes": ["Without the coupling, neither edge is a threefold level that lies clear of the other bands, so no split-off energy is given.", "The remaining notes are on the crystal's structure and ground state.", "Its volume ends 9% smaller than in the measured structure from which it began. The calculation leaves out thermal and zero-point expansion."]}, "run_times": {"this_property": ["r²SCAN single point, 2 runs (72 atoms): 16 s (12 k-points) and 17 s (60 k-points) on 16 vCPUs.", "r²SCAN single point with band energies, 2 runs (72 atoms, 12 k-points): 11 s (bands at 15 k-points) and 23 s (bands at 63 k-points) on 16 vCPUs (AMD EPYC).", "r²SCAN+SOC single point with band energies (72 atoms, 12 k-points, with a search for the band edges over many further k-points): 57 s on 16 vCPUs (AMD EPYC).", "Together these used 33 vCPU-minutes."]}}